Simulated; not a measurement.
{"formula": "Y3Ag3Bi4", "space_group": "I-43d", "property": "electric field gradients and quadrupole couplings", "method": {"name": "r²SCAN+rVV10", "program": "dft", "known_error": "In our tests on 74 crystals, 83 quadrupole couplings of various elements lay typically 10% from the measured ones, and within 25% four times in five, though small ones can be far off."}, "notes": ["The gradients are for atoms at rest. Vzz is the tensor's principal value of largest size. A coupling is the size of eQVzz/h, for the isotope's tabulated quadrupole moment Q (Stone, IAEA, INDC(NDS)-0833, 2021, and for Bi arXiv:2503.19488). The gradients are calculated with harder PAW data than usual, which can change the gradients at elements other than Bi by about a tenth.", "Spin–orbit coupling is left out, which can move the gradients at and beside Bi. In our tests it moved some heavy elements' by next to nothing, and Bi's in Bi₂Se₃ by over half.", "The remaining notes are on the crystal's structure and ground state.", "With spin–orbit coupling a gap in r²SCAN+rVV10 is usually too narrow, so it needn't be nearer the real one than the gap without."], "caution": "The crystal's structure or ground state is in some doubt; see the notes after the results.", "structure": {"cell": {"a": 10.082}, "sites": [["Y", "12a", 0.375, 0, 0.25], ["Ag", "12b", 0.875, 0, 0.25], ["Bi", "16c", 0.0877, 0.0877, 0.0877]], "relaxed_in": "r²SCAN+rVV10", "starting_structure": "a calculated one from the Alexandria database"}, "values": {"sites": {"Y": {"Vzz_1e21_V_per_m2": 1.57, "asymmetry": 0.0}, "Ag": {"Vzz_1e21_V_per_m2": -0.85, "asymmetry": 0.0}, "Bi": {"Vzz_1e21_V_per_m2": -32.3, "asymmetry": 0.0, "Vzz_axis": "along ⟨111⟩", "isotope": "209Bi", "quadrupole_coupling_size_MHz": 329, "highest_NQR_line_MHz": 54.8}}}, "ground_state": {"method": "r²SCAN+rVV10", "program": "dft", "energy_above_hull_meV_per_atom": 123, "magnetic_order": "none"}, "notes_on_the_results": {"notes": ["Among the atoms of Bi, Vzz lies along 4 different directions.", "By Löwdin's projections, Bi's p orbital along the axis of Vzz holds 1.37 electrons, and the two across it 1.24 each on average. These counts move charge from anions to cations, so they compare only between sites with like neighbours, and to about 0.03 electron. In our tests an imbalance of under 0.2 electron followed the gradient poorly.", "The remaining notes are on the crystal's structure and ground state.", "The ground state's band edges weren't searched for again with spin–orbit coupling, so its gap with that may be too wide.", "At its size, the gap in r²SCAN+rVV10 is typically 20 to 40% too narrow, by our tests, and can be under half the real one."]}, "run_times": {"this_property": ["r²SCAN+rVV10 single point with electric field gradients (20 atoms, 5×5×5 k-mesh, 800 eV cutoff): 66 s on 4 vCPUs (AMD EPYC).", "r²SCAN+rVV10 single point (20 atoms, 5×5×5 k-mesh): 30 s on 4 vCPUs (AMD EPYC).", "Together these used 6.4 vCPU-minutes."]}}